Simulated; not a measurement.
{"formula": "Li5VO4F", "space_group": "Cc", "property": "refractive index and optical absorption", "method": {"name": "r²SCAN+U by independent particles, moved to HSE06's gap, without excitons, local fields, phonons or spin–orbit coupling", "program": "dft", "known_error": "We have no test on magnets, and in our tests on 54 other crystals with direct gaps over 1.2 eV, it missed the refractive index measured below the gap by 3% on average."}, "notes": ["The onsets share the error of HSE06's gap. In our tests on seven magnetic oxides of Ti or V, HSE06's gap was 0.9 to 2.2 eV wider than the measured one.", "The remaining notes are on the crystal's structure and ground state.", "r²SCAN+U can choose the wrong magnetic order, or give one to a crystal that really has none.", "A U can give moments to a compound with one d electron that really has none, as it does the metal SrVO₃, and VO₂, whose ions really pair."], "caution": "Some of these results are doubtful; see the notes after them.", "values": {"refractive_index_at_long_wavelengths": 1.72, "electronic_permittivity": 2.94, "refractive_index_at_589_nm": 1.75, "refractive_index_at_589_nm_by_polarisation": {"at 42° from a": 1.7, "along b": 1.72, "at 29° from c": 1.82}, "birefringence_at_long_wavelengths": 0.111, "birefringence_at_589_nm": 0.119, "abbe_number": 31, "onset_of_direct_absorption_at_1_per_μm_eV": 3.13, "onset_above_band_gap_eV": 0.12, "onset_of_direct_absorption_at_10_per_μm_eV": 5.93, "direct_absorption_at_589_nm_per_μm": 0, "efficiency_of_an_ideal_solar_cell_0.5_μm_thick_by_direct_absorption_percent": 1.6}, "structure": {"cell": {"a": 5.672, "b": 8.826, "c": 8.794, "beta": 102.08}, "sites": [["Li", "4a", 0, 0.1188, 0], ["Li", "4a", 0.048, 0.3445, 0.4897], ["Li", "4a", 0.1611, 0.1685, 0.2995], ["Li", "4a", 0.3002, 0.3366, 0.1172], ["Li", "4a", 0.3493, 0.1187, 0.6095], ["V", "4a", 0.1307, 0.409, 0.7855], ["O", "4a", 0.0278, 0.3404, 0.9487], ["O", "4a", 0.183, 0.3887, 0.3083], ["O", "4a", 0.3239, 0.3387, 0.6665], ["O", "4a", 0.3461, 0.1095, 0.1391], ["F", "4a", 0.0194, 0.1171, 0.4824]], "relaxed_in": "r²SCAN+U (U = 1 eV on V)", "starting_structure": "a calculated one from the Materials Project"}, "ground_state": {"method": "r²SCAN+U", "program": "dft", "energy_above_hull_meV_per_atom": 57, "magnetic_order": "ferromagnetic", "kind_of_order_is_decided_in_this_method": false}, "notes_on_the_results": {"notes": ["Every transition is moved up by 1.67 eV, which makes the least direct gap 3.10 eV, as in HSE06. The band gap in HSE06 is 3.00 eV, and without phonons nothing is absorbed between the two.", "The transition across r²SCAN+U's least direct gap, at Γ, is weak: its Kane energy 2|p|²/m is 0.01 eV, as a mean over polarisations. That is summed over the 2 transitions within about 0.03 eV of the lowest. No transition at that point up to 3.0 eV higher has a mean Kane energy of 1 eV.", "The polarisations' onsets lie close together: their spread, from where one reaches 1 per μm to where all do, is 0.05 eV.", "Up to 10 eV, the mean ε₂, smoothed by 0.1 eV, has peaks of 0.21 at 3.2 eV, 0.19 at 4.5 eV and 4.3 at 8.8 eV.", "Sunlight (AM1.5G) offers 1.8 mA/cm² above the band gap of 3.00 eV, of which a film 500 nm thick on a mirror, with no reflection at its front, absorbs 0.7 by direct transitions. With only the radiative loss of a perfect absorber with that gap, a film's efficiency would be 1.6%. That is as uncertain as the absorption near the edge.", "The shift exceeds the gap that it corrects, so the strength of the absorption near the edge is uncertain. Where that absorption is strong, the index is uncertain too, even at long wavelengths. In a magnet one shift for all transitions is crude, and those within an ion's own shell, which colour many such crystals, are missing.", "The remaining notes are on the crystal's structure and ground state.", "The magnetic order is undecided, since the lowest states are too close to rank with confidence.", "The gap depends on the order: in r²SCAN+U and on the same k-points, another state, with opposed spins and no net moment, has a gap that is 0.09 eV wider."]}, "run_times": {"this_property": ["HSE06 single point with band energies (22 atoms, 45 k-points, bands at 5 k-points, spin-polarised): 2.3 min on 16 vCPUs (Intel Xeon).", "r²SCAN+U single point with independent-particle optics (22 atoms, 240 k-points, 124 bands, k·p interpolation between the k-points, spin-polarised): 2.1 min on 16 vCPUs (Intel Xeon).", "r²SCAN+U single point with independent-particle optics (22 atoms, 240 k-points, 1 k-point for the optics, 37 empty bands, spin-polarised): 2.5 min on 16 vCPUs (Intel Xeon).", "Together these used 1.9 vCPU-hours."]}}